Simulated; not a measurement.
{"material": "amorphous Al₀.₈Sn₀.₂O₁.₃₇N₀.₁₅ on GaN", "family": "amorphous insulators on GaN and silicon carbide", "design": {"channel": "GaN", "host": "Al", "guest": "Sn", "share": 0.2, "nitrogen": 0.1}, "what": "one cell of amorphous Al₀.₈Sn₀.₂O₁.₃₇N₀.₁₅", "formula": "Al40Sn10N8O68", "method": "Quenched from the melt with the learned potential PET-MAD, which also gave the vibrations, and relaxed with its cell in r²SCAN (our DFT code). The gap with vibrations is from one snapshot, so its difference from the gap at rest is noisy. A gap is at Γ. It passes over one filled level for every 20 anions, and up to as many empty ones that are spread over fewer than ten atoms. The optical permittivity is from r²SCAN in VASP.", "check_against_measurements": {"summary": "Barriers for holes were compared with 18 photoemission values from three groups, mostly of simple oxides on GaN. A change of insulator within one group's values was 0.63 eV off, against 1.03 eV for predicting no change, but among the metal oxides alone it was hardly better than predicting no change. Barriers for electrons failed the same check (1.6 eV off, no better than no change), and oxynitrides, the interface's own dipole and the other properties are unchecked.", "properties": {"barrier for holes": {"bar": "missed, with an error in a change of 0.63 eV, where 0.5 was allowed and predicting no change gives 1.03", "least_change_taken_as_resolved": "0.65 eV"}}, "failed": {"barrier for electrons": "an error in a change of 1.63 eV, against a bar of 0.50 and 1.60 for predicting no change"}}, "known_limit": "Against 12 measured cases on GaN and SiC, ten of this method's conduction edges were within about 0.8 eV, as often high as low. MgO's was about 3 eV too low, and that of an oxide of Al and Ti 1.5 eV too high. So a change in the barrier for electrons between insulators was no better than predicting none.", "caveats": ["By our own rule, a cell is partly crystallised if its cations' strongest Bragg peak is over half a perfect crystal's. Glassy ones have 0.15 to 0.4 of it, and some lie between.", "The hybrid's gaps of these glasses can miss those of real films by about 2 eV either way. Silica's is 9.9 eV against a measured 8.9 (Afanas'ev and Stesmans, 2000), and MgO's barriers on GaN are 2.3 eV for holes and 0.1 for electrons, against a measured 1.2 and 2.8 (Supardan and colleagues, 2019)."], "quench_ps": 14.7, "partly_crystallised": false, "gap_ev": {"r2scan": 2.402, "hse06": 3.335, "dielectric_dependent_pbe0": 4.762, "dielectric_dependent_pbe0_with_vibrations": 4.67}, "cations": {"Al": {"anions_around": 4.325, "median_bond_angstrom": 1.799}, "Sn": {"anions_around": 5.1, "median_bond_angstrom": 2.097}}, "largest_force_left_ev_angstrom": 0.063, "structure_from_learned_potential": {"lattice_angstrom": [[11.705, 0.0, 0.0], [0.0, 11.705, 0.0], [0.0, 0.0, 11.705]], "sites_fractional": [["O", 0.0267, 0.0573, 0.1712], ["Sn", 0.2759, 0.3372, 0.085], ["O", 0.0664, 0.2248, 0.3456], ["Al", 0.9634, 0.8115, 0.6314], ["O", 0.7374, 0.9732, 0.5452], ["O", 0.1898, 0.6538, 0.3157], ["O", 0.4615, 0.5437, 0.8554], ["O", 0.5568, 0.0951, 0.4844], ["Al", 0.2011, 0.897, 0.5853], ["Al", 0.4368, 0.1407, 0.5729], ["O", 0.917, 0.1454, 0.971], ["O", 0.6612, 0.939, 0.3329], ["N", 0.6344, 0.2064, 0.0102], ["O", 0.7963, 0.0019, 0.112], ["Sn", 0.5955, 0.3422, 0.6705], ["O", 0.0286, 0.4252, 0.9115], ["Al", 0.5671, 0.2498, 0.176], ["N", 0.6446, 0.4976, 0.7177], ["Al", 0.9067, 0.8695, 0.8699], ["Al", 0.288, 0.739, 0.3891], ["Al", 0.7915, 0.2405, 0.9972], ["Al", 0.5472, 0.079, 0.3373], ["Sn", 0.05, 0.2434, 0.9091], ["Al", 0.763, 0.6571, 0.2281], ["Al", 0.7754, 0.703, 0.9468], ["Al", 0.3095, 0.9977, 0.3619], ["O", 0.9659, 0.2105, 0.7481], ["Al", 0.1292, 0.1631, 0.215], ["Sn", 0.1707, 0.8442, 0.9602], ["Al", 0.623, 0.5425, 0.8648], ["O", 0.4831, 0.3245, 0.8187], ["O", 0.1736, 0.1921, 0.8036], ["O", 0.4848, 0.5093, 0.5287], ["N", 0.1194, 0.6726, 0.0177], ["Al", 0.0443, 0.1452, 0.6352], ["O", 0.1323, 0.0262, 0.6298], ["O", 0.1604, 0.9686, 0.8538], ["O", 0.8475, 0.3283, 0.353], ["O", 0.7861, 0.7552, 0.3469], ["Al", 0.3996, 0.8822, 0.7938], ["Sn", 0.5267, 0.507, 0.1331], ["O", 0.2, 0.0341, 0.2704], ["O", 0.4439, 0.9737, 0.2989], ["O", 0.6329, 0.386, 0.215], ["Al", 0.8841, 0.4589, 0.8631], ["Al", 0.5395, 0.3229, 0.9587], ["Al", 0.3778, 0.4125, 0.5441], ["Al", 0.6894, 0.833, 0.457], ["O", 0.4533, 0.7332, 0.7293], ["Al", 0.1073, 0.9281, 0.2072], ["O", 0.9727, 0.6347, 0.4219], ["O", 0.3167, 0.921, 0.6758], ["O", 0.337, 0.6889, 0.518], ["O", 0.3808, 0.0273, 0.8522], ["O", 0.2495, 0.8831, 0.4381], ["O", 0.8399, 0.3142, 0.1126], ["O", 0.2532, 0.2536, 0.2364], ["O", 0.1358, 0.229, 0.0626], ["O", 0.3306, 0.7925, 0.8986], ["Al", 0.3444, 0.2436, 0.3536], ["O", 0.9196, 0.7191, 0.8962], ["Al", 0.2511, 0.0478, 0.7622], ["Al", 0.9718, 0.7387, 0.044], ["Al", 0.9213, 0.2058, 0.3862], ["O", 0.8318, 0.5264, 0.2588], ["O", 0.3751, 0.7496, 0.2644], ["O", 0.3242, 0.153, 0.6695], ["O", 0.613, 0.6452, 0.2012], ["Al", 0.6045, 0.7779, 0.7546], ["O", 0.476, 0.2153, 0.2962], ["O", 0.2505, 0.5689, 0.8376], ["O", 0.5546, 0.7722, 0.4148], ["O", 0.542, 0.1034, 0.6896], ["O", 0.5536, 0.9089, 0.804], ["O", 0.028, 0.4314, 0.4495], ["Al", 0.6789, 0.9564, 0.0175], ["O", 0.2562, 0.3753, 0.9169], ["N", 0.6632, 0.7365, 0.6079], ["O", 0.3356, 0.1219, 0.4456], ["Al", 0.8982, 0.4928, 0.3992], ["Al", 0.2361, 0.2685, 0.6889], ["O", 0.1904, 0.4831, 0.1014], ["O", 0.9305, 0.8692, 0.4886], ["Al", 0.5264, 0.0588, 0.8329], ["O", 0.8304, 0.7032, 0.0979], ["O", 0.2821, 0.3577, 0.4376], ["N", 0.9957, 0.8925, 0.0031], ["O", 0.7828, 0.5533, 0.9109], ["Sn", 0.7752, 0.5763, 0.6328], ["Al", 0.9387, 0.7691, 0.3708], ["Al", 0.3692, 0.6598, 0.8414], ["O", 0.008, 0.8288, 0.2547], ["Al", 0.9371, 0.0238, 0.0598], ["Al", 0.7857, 0.3842, 0.2276], ["Al", 0.1564, 0.5182, 0.951], ["Al", 0.7526, 0.0283, 0.2512], ["O", 0.9164, 0.9089, 0.7297], ["O", 0.6519, 0.136, 0.24], ["N", 0.4491, 0.3377, 0.0908], ["Sn", 0.2425, 0.6592, 0.1559], ["Al", 0.8716, 0.0062, 0.4874], ["O", 0.7783, 0.5061, 0.4859], ["O", 0.918, 0.669, 0.646], ["Al", 0.128, 0.3266, 0.4459], ["O", 0.4706, 0.2924, 0.5606], ["N", 0.6209, 0.0911, 0.9531], ["O", 0.1286, 0.2632, 0.5839], ["O", 0.9378, 0.1355, 0.5275], ["O", 0.3911, 0.5983, 0.0879], ["Al", 0.8432, 0.2943, 0.7213], ["Sn", 0.0826, 0.5928, 0.5623], ["O", 0.5887, 0.8765, 0.1045], ["O", 0.3058, 0.4018, 0.6796], ["O", 0.6383, 0.6948, 0.8744], ["Al", 0.3562, 0.4386, 0.8221], ["O", 0.7632, 0.8676, 0.9262], ["O", 0.2139, 0.8539, 0.1269], ["Al", 0.6609, 0.0966, 0.5949], ["Sn", 0.5271, 0.8208, 0.2477], ["Sn", 0.4994, 0.6732, 0.5533], ["O", 0.6094, 0.4557, 0.9894], ["N", 0.727, 0.233, 0.6388], ["O", 0.8151, 0.3213, 0.872], ["O", 0.8586, 0.07, 0.3477], ["O", 0.8846, 0.4434, 0.7105], ["O", 0.1082, 0.7839, 0.6078]]}, "structure_after_r2scan": {"lattice_angstrom": [[11.859, 0.132, 0.068], [0.132, 11.594, -0.098], [0.068, -0.098, 11.535]], "sites_fractional": [["O", 0.0282, 0.0554, 0.1691], ["Sn", 0.2747, 0.3331, 0.0841], ["O", 0.0638, 0.2268, 0.3429], ["Al", 0.9709, 0.8119, 0.6257], ["O", 0.7394, 0.9747, 0.5442], ["O", 0.1941, 0.6556, 0.321], ["O", 0.4636, 0.545, 0.8532], ["O", 0.5552, 0.0933, 0.483], ["Al", 0.2045, 0.8977, 0.5897], ["Al", 0.4361, 0.1407, 0.5745], ["O", 0.9149, 0.1435, 0.9695], ["O", 0.6577, 0.9397, 0.3315], ["N", 0.6347, 0.21, 0.0107], ["O", 0.7965, 0.0006, 0.1102], ["Sn", 0.5923, 0.3594, 0.6514], ["O", 0.0285, 0.4259, 0.9136], ["Al", 0.5654, 0.2493, 0.1735], ["N", 0.6541, 0.5034, 0.72], ["Al", 0.906, 0.8632, 0.8671], ["Al", 0.2992, 0.7312, 0.3932], ["Al", 0.7885, 0.24, 0.9958], ["Al", 0.5458, 0.0774, 0.334], ["Sn", 0.0431, 0.2428, 0.9101], ["Al", 0.7592, 0.6575, 0.2287], ["Al", 0.7747, 0.7036, 0.9507], ["Al", 0.3105, 0.9936, 0.3631], ["O", 0.9622, 0.2116, 0.7461], ["Al", 0.1293, 0.1596, 0.2142], ["Sn", 0.1667, 0.8438, 0.9591], ["Al", 0.6242, 0.5441, 0.8686], ["O", 0.4848, 0.3289, 0.813], ["O", 0.1688, 0.1967, 0.8031], ["O", 0.4996, 0.4951, 0.5446], ["N", 0.1184, 0.6721, 0.0183], ["Al", 0.0462, 0.1479, 0.6338], ["O", 0.134, 0.0275, 0.631], ["O", 0.1627, 0.9789, 0.8647], ["O", 0.8444, 0.3293, 0.3548], ["O", 0.7847, 0.7571, 0.349], ["Al", 0.4, 0.8864, 0.8019], ["Sn", 0.5215, 0.5074, 0.1358], ["O", 0.1929, 0.0271, 0.2809], ["O", 0.4426, 0.9742, 0.2936], ["O", 0.6269, 0.3866, 0.2188], ["Al", 0.8851, 0.4605, 0.8661], ["Al", 0.5392, 0.3244, 0.9548], ["Al", 0.3736, 0.4183, 0.5418], ["Al", 0.687, 0.8369, 0.4595], ["O", 0.4565, 0.7337, 0.7292], ["Al", 0.1046, 0.925, 0.21], ["O", 0.9715, 0.6313, 0.4094], ["O", 0.3148, 0.9196, 0.6844], ["O", 0.3525, 0.6574, 0.5103], ["O", 0.3807, 0.0347, 0.858], ["O", 0.2664, 0.8767, 0.4468], ["O", 0.8368, 0.3104, 0.1147], ["O", 0.2541, 0.2441, 0.2348], ["O", 0.1333, 0.229, 0.0621], ["O", 0.3302, 0.795, 0.9027], ["Al", 0.3439, 0.2414, 0.3541], ["O", 0.9185, 0.7123, 0.8967], ["Al", 0.252, 0.0529, 0.7682], ["Al", 0.971, 0.7387, 0.0489], ["Al", 0.9208, 0.2058, 0.3849], ["O", 0.8258, 0.5243, 0.2559], ["O", 0.379, 0.7476, 0.2646], ["O", 0.3237, 0.1545, 0.6726], ["O", 0.611, 0.6457, 0.203], ["Al", 0.6052, 0.7787, 0.76], ["O", 0.4735, 0.2143, 0.2932], ["O", 0.2539, 0.5718, 0.8398], ["O", 0.5545, 0.7742, 0.4194], ["O", 0.5408, 0.1018, 0.6897], ["O", 0.5506, 0.9095, 0.8117], ["O", 0.0207, 0.4292, 0.4522], ["Al", 0.6788, 0.9565, 0.0154], ["O", 0.2588, 0.3767, 0.9158], ["N", 0.6673, 0.7404, 0.6111], ["O", 0.3354, 0.1206, 0.4463], ["Al", 0.8935, 0.4909, 0.3955], ["Al", 0.2347, 0.2727, 0.6899], ["O", 0.1917, 0.4831, 0.1052], ["O", 0.9378, 0.8708, 0.4831], ["Al", 0.525, 0.0621, 0.8352], ["O", 0.8291, 0.7075, 0.1016], ["O", 0.2789, 0.3627, 0.4334], ["N", 0.9937, 0.8901, 0.9985], ["O", 0.7809, 0.5519, 0.9196], ["Sn", 0.783, 0.5803, 0.6363], ["Al", 0.9358, 0.7682, 0.364], ["Al", 0.3705, 0.6614, 0.8418], ["O", 0.0038, 0.8222, 0.243], ["Al", 0.9357, 0.023, 0.0594], ["Al", 0.7778, 0.3823, 0.2296], ["Al", 0.1583, 0.5173, 0.9509], ["Al", 0.7507, 0.0273, 0.2513], ["O", 0.9214, 0.9078, 0.7281], ["O", 0.6507, 0.1364, 0.239], ["N", 0.4462, 0.339, 0.0898], ["Sn", 0.2403, 0.6602, 0.1561], ["Al", 0.8726, 0.0073, 0.4877], ["O", 0.7754, 0.5133, 0.4844], ["O", 0.9268, 0.6684, 0.6374], ["Al", 0.1265, 0.3273, 0.4444], ["O", 0.4631, 0.2914, 0.555], ["N", 0.621, 0.0915, 0.9528], ["O", 0.1301, 0.2646, 0.5827], ["O", 0.941, 0.1358, 0.5257], ["O", 0.389, 0.6, 0.0859], ["Al", 0.8381, 0.2961, 0.7187], ["Sn", 0.0846, 0.5903, 0.5448], ["O", 0.5937, 0.8727, 0.1028], ["O", 0.3036, 0.4054, 0.6788], ["O", 0.637, 0.6967, 0.8819], ["Al", 0.3597, 0.4394, 0.8218], ["O", 0.7637, 0.8658, 0.9208], ["O", 0.2121, 0.8518, 0.1276], ["Al", 0.6582, 0.1007, 0.5936], ["Sn", 0.5277, 0.819, 0.2466], ["Sn", 0.5116, 0.6671, 0.5571], ["O", 0.6065, 0.4566, 0.9914], ["N", 0.7219, 0.2401, 0.6327], ["O", 0.816, 0.3231, 0.8728], ["O", 0.8565, 0.0699, 0.3467], ["O", 0.887, 0.4444, 0.7109], ["O", 0.1143, 0.7833, 0.6035]]}, "run_times": ["r²SCAN and HSE06 on the channel's crystal in our DFT code (4 atoms): 11 s on 16 vCPUs (Intel Xeon).", "melt, quench and vibrations of the glass with PET-MAD, 6 runs (126 atoms): 1,376 to 3,179 s each on 4 vCPUs (AMD EPYC, Intel Xeon).", "r²SCAN relaxation of the glass in our DFT code, 6 runs (126 atoms): 186 to 390 s each on 16 vCPUs (Intel Xeon).", "levels of the glass in our DFT code, once with HSE06 and twice with dielectric-dependent PBE0, 6 runs (126 atoms): 310 to 476 s each on 16 vCPUs (Intel Xeon).", "melt and quench of the insulator on the channel with PET-MAD, 10 runs (303 atoms): 723 to 2,277 s each on 16 vCPUs (AMD EPYC, Intel Xeon).", "r²SCAN relaxation of the stack in our DFT code, 10 runs (393 atoms): 369 to 1,063 s each on 16 vCPUs (Intel Xeon)."]}